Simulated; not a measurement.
{"step": "CH2N* → HCN* + H*", "face": "θ-CuAl₂(101)", "about": "Part of a network of reactions for the thermal atomic layer deposition of CuAl2 on itself. The slab was cut from the crystal at rev-vdW-DF2's lattice (a = 6.044, c = 4.870 Å), and is 6.3 Å thick, with its lowest 42% of atoms held and Al and Cu outermost. In rev-vdW-DF2 its surface energy is 20% above that of the lowest face that was tried, (001), at chemical potentials midway between those of the film's equilibria with its two neighbouring solids. In rev-vdW-DF2's tests of this slab with Cl, CO and an adatom, a finer k-mesh than the energies' moved an energy of adsorption by up to 0.03 eV (2.5%), a wider cell (where the site was the same) by 0.01 eV (1.1%), and more held layers by 0.11 eV (10.4%), where the percentages are of those energies' mean size. By rev-vdW-DF2's static energies this ending would take up more Al even at the film's Al-poor limit, so a lone fragment here binds to a face that would probably be partly covered. The film is taken to be this form of the crystal, though it may grow in another, or be amorphous.", "method": "Plane-wave PAW DFT in our DFT code. rev-vdW-DF2 made the structures and vibrations, from starts that learned potentials proposed, and r²SCAN+rVV10, optB88-vdW and RPBE are single points on those structures. optB88-vdW is close kin to rev-vdW-DF2, so their agreement shows little, and RPBE has no dispersion, so it binds large fragments too weakly. A star marks what is adsorbed. Each fragment is alone in its cell on a clean face, where a film that grows is crowded and rough. Energies are electronic, with no zero-point energy unless they say so. The slab is Al48Cu24, with its lowest 30 atoms held, in a cell of 1.41 nm² by 22.5 Å, with a dipole correction. Its k-mesh is 2×2 shifted for structures and 3×3 shifted for energies, which are extrapolated from a Gaussian smearing of 0.2 eV. Each energy had a search for lower electronic states. rev-vdW-DF2's also tested for a magnet, and the other methods have spin only where it found one. Wavenumbers are with the slab held still, so by the reduced mass the stretch of a bond to one of its atoms is too low, by up to about half where that atom is much the lighter. Reactants and products are each at their lowest found, and apart, from runs that aren't among those timed here. Atoms count as bonded within 1.22 times the sum of their covalent radii plus 0.1 Å, and hollows of different stacking aren't told apart.", "search": "The learned potential PET-MAD began 18 scans and 40 guesses with the bonds half made, and refined the lowest, which it also tried at 24 other places. Another learned potential climbed from 32 copies of the lowest tops. DFT tried 4 of the lowest paths, and a lower one may exist. Moves between sites and conformers are taken to be faster than the step. One calculator jumped between all these structures, which is the likely cause of any warning on its trajectory's energy.", "known_errors": ["Against 15 barriers of small molecules on Ru, Rh, Ir and NiAl, derived from measurements (three are those of functionals that match molecular beams, one of them RPBE), the mean absolute error was 0.41 eV (46% of the mean size) in rev-vdW-DF2, 0.50 (55%) in r²SCAN+rVV10, 0.35 (39%) in optB88-vdW and 0.16 (18%) in RPBE. On average rev-vdW-DF2 put the 7 from the gas 0.56 eV (77%) too low, the 5 splittings on the surface 0.29 eV (31%) too low and the 3 recombinations 0.28 eV (22%) too high. In rev-vdW-DF2, 29 differences between them of over 0.2 eV (0.87 on average) were 58% off, and 86% had the right sign. So rev-vdW-DF2 missed our pass mark (0.2 eV and 25%, with differences under 50% off and 85% right in sign). RPBE met it. Trends between faces are barely tested. No measured case had a halogen, a precursor or a large ligand, or was on Mo or a silicide.", "A random 162 steps were searched again on PET-MAD alone, about three times as hard and from another seed. In rev-vdW-DF2 its top was over 0.1 eV lower (about 14% of a typical barrier) in 24, and that much higher in 11. Only 10 of the lower ones were converged saddles that lead to the products, and those were at most 0.5 eV lower.", "As a test of the program alone, VASP made r²SCAN+rVV10 single points on the same structures for 1099 steps of smaller fragments without spin. Its barriers differed from our DFT code's by a mean 0.004 eV (0.6% of their mean size), and by at most 0.03."], "outcome": "The top is a saddle that was converged on DFT's forces, with a negative curvature along its mode. DFT relaxations from its two sides gave the structures before and after it. Those could stop at 0.05 eV/Å, so either may be a shelf and no true minimum.", "top_above_the_reactants_eV": {"rev-vdW-DF2": 1.08, "r²SCAN+rVV10": 1.2, "optB88-vdW": 1.16, "RPBE": 1.04, "range": "0.16 eV, 14% of their mean size (0.12 eV without RPBE)"}, "reaction_energy_eV": {"rev-vdW-DF2": 0.42, "r²SCAN+rVV10": 0.42, "optB88-vdW": 0.47, "RPBE": 0.37, "range": "0.10 eV, 24% of their mean size (0.05 eV without RPBE)", "signs": "agree"}, "rates": {"about": "By transition-state theory, at kT/h over the highest in free energy of the top and the two sides, with no tunnelling, diffusion or count of equivalent paths. Where two fragments meet, a constant is per site, and is to be multiplied by both coverages. The adsorbate's atoms vibrate harmonically on a rigid slab, with imaginary modes and those under 50 cm⁻¹ raised to that, which understates the entropy of what is loosely bound.", "°C": [200, 300, 400], "forward": {"rev-vdW-DF2_zero_point_change_to_the_top_eV": -0.17, "rev-vdW-DF2_prefactor_over_the_top_at_300_°C_per_s": "9.4e+12", "log10_rate_constant_per_s": {"rev-vdW-DF2": [3.2, 5.0, 6.2], "r²SCAN+rVV10": [2.0, 4.0, 5.4], "optB88-vdW": [2.4, 4.3, 5.6], "RPBE": [3.6, 5.3, 6.5], "range": [1.6, 1.3, 1.1], "range_without_RPBE": [1.2, 1.0, 0.8]}}, "backward": {"rev-vdW-DF2_zero_point_change_to_the_top_eV": -0.02, "rev-vdW-DF2_prefactor_over_the_top_at_300_°C_per_s": "8.2e+12", "log10_rate_constant_per_s": {"rev-vdW-DF2": [6.1, 7.3, 8.2], "r²SCAN+rVV10": [4.9, 6.3, 7.3], "optB88-vdW": [5.8, 7.0, 7.9], "RPBE": [5.9, 7.2, 8.0], "range": [1.2, 1.0, 0.9], "range_without_RPBE": [1.2, 1.0, 0.9]}}}, "in_rev-vdW-DF2": {"apart": {"CH2N*": "C to 1 Al; N to 3 Al", "HCN*": "C to 1 Al and 1 Cu; N to 3 Al", "H*": "H to 1 Al and 1 Cu"}, "along_the_path": {"before": {"eV_against_the_top_on_the_structures_mesh": -1.1, "parting_C1–H3_Å": 1.11, "bonded": "C to 1 Al; N to 3 Al"}, "top": {"eV_against_the_top_on_the_structures_mesh": 0.0, "parting_C1–H3_Å": 1.86, "bonded": "C to 1 Al and 1 Cu; H to 1 Al and 1 Cu; N to 3 Al"}, "after": {"eV_against_the_top_on_the_structures_mesh": -0.09, "parting_C1–H3_Å": 2.48, "bonded": "C to 1 Al and 1 Cu; H to 1 Al and 1 Cu; N to 3 Al"}}, "at_the_top": {"bonds_to_the_slab_Å": {"C1–Al(s)": [2.03], "C1–Cu(s)": [2.23], "H3–Cu(s)": [1.6], "H3–Al(s)": [1.95], "N4–Al(s)": [1.95, 1.98, 2.0]}, "own_bonds_Å": {"C1–H2": 1.1, "C1–N4": 1.43}, "bader_charge_e": -2.66, "bader_charges_e": {"C1": -0.39, "H2": 0.04, "H3": -0.38, "N4": -1.93}, "work_function_eV": {"clean": 4.6, "with_it": 4.46}, "d_band_centre_of_the_bonded_atoms_when_clean_eV": -3.3, "largest_move_of_a_slab_atom_Å": 0.6, "wavenumbers_cm-1": "663i 283 314 395 475 526 658 846 946 1166 1422 2972", "structure_Å": "C1 0.00 0.00 0.72; H2 -0.12 -0.26 1.78; H3 0.84 -1.65 0.59; N4 -1.09 -0.37 -0.13; Cu(s) 1.87 -0.76 -0.24; Al(s) 0.71 1.75 -0.01; Al(s) 0.86 -3.13 -0.69; Al(s) -0.26 -0.63 -1.91; Al(s) -2.40 1.04 -0.42; Al(s) -2.18 -2.05 -0.01"}}, "run_times": ["a search for a fragment's poses with the learned potential PET-MAD (76 atoms): 222 s on 16 vCPUs (Intel Xeon).", "a search for a step's saddles with the learned potential PET-MAD (76 atoms): 850 s on 16 vCPUs (AMD EPYC).", "rev-vdW-DF2 search for a saddle and its ends in our DFT code, with the learned potential PET-MAD choosing the steps, 2 runs (76 atoms): 437 to 461 s each on 16 vCPUs (AMD EPYC, Intel Xeon).", "rev-vdW-DF2 relaxation of a slab in our DFT code (72 atoms): 53 s on 16 vCPUs (Intel Xeon).", "rev-vdW-DF2 single point on a slab in our DFT code, with a search for lower electronic states, 3 runs (72 to 76 atoms): 18 to 349 s each on 16 vCPUs (AMD EPYC, Intel Xeon).", "r²SCAN+rVV10 single point on a slab in our DFT code, with a search for lower electronic states, 2 runs (72 to 76 atoms): 152 to 185 s each on 16 vCPUs (Intel Xeon).", "optB88-vdW single point on a slab in our DFT code, with a search for lower electronic states, 2 runs (72 to 76 atoms): 28 to 49 s each on 16 vCPUs (AMD EPYC).", "RPBE single point on a slab in our DFT code, with a search for lower electronic states, 2 runs (72 to 76 atoms): 21 to 34 s each on 16 vCPUs (AMD EPYC).", "searches for saddles and their ends with a learned potential, and not DFT (76 atoms): 10 s on one shared H100.", "rev-vdW-DF2 force constants of an adsorbate by finite differences in our DFT code (76 atoms): 337 s on 16 vCPUs (AMD EPYC)."]}